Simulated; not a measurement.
{"formula": "Rb4RhGeCl12", "space_group": "P4/mmm", "property": "band gap and magnetic moments under pressure", "method": {"name": "r²SCAN+rVV10, from cells of slightly less and more volume with the shape and atoms relaxed, at 0 K", "program": "dft", "known_error": "In our tests of r²SCAN on nine mostly stiff crystals without moments, the gap's dE/d ln V was on average 1.0 eV from the measured one and its dE/dP 7 meV per GPa, though a soft crystal's error per GPa can be many times that, and those tests say nothing of a magnet's slopes."}, "notes": ["The remaining notes are on the crystal's structure and ground state.", "Without a U, the gap in r²SCAN+rVV10 of a compound with moments on an open d shell can be several times too narrow.", "r²SCAN+rVV10 can choose the wrong magnetic order, or give one to a crystal that really has none."], "caution": "Some of these results are doubtful; see the notes after them.", "structure": {"cell": {"a": 6.862, "c": 10.001}, "sites": [["Rb", "4i", 0, 0.5, 0.2522], ["Rh", "1a", 0, 0, 0], ["Ge", "1d", 0.5, 0.5, 0.5], ["Cl", "2g", 0, 0, 0.2352], ["Cl", "2h", 0.5, 0.5, 0.268], ["Cl", "4j", 0.2385, 0.2385, 0], ["Cl", "4k", 0.263, 0.263, 0.5]], "relaxed_in": "r²SCAN+rVV10", "starting_structure": "a guess, made by putting other elements into another crystal's structure, and relaxing or resizing it with learned potentials"}, "values": {"gap_slope_with_pressure_meV_per_GPa": -34.0, "gap_slope_with_log_volume_eV": 0.64, "least_direct_gap_slope_with_log_volume_eV": null, "log_moment_slope_with_log_volume": 0.33, "hydrostatic_bulk_modulus_GPa": 18.9}, "ground_state": {"method": "r²SCAN+rVV10", "program": "dft", "energy_above_hull_meV_per_atom": 0, "band_gap_eV": 0.31, "magnetic_order": "antiferromagnetic"}, "notes_on_the_results": {"notes": ["With 1% less and more volume (steps of 0.01 in ln V), and the shape and atoms relaxed, in the same magnetic order, the pressure changes by +0.19 and −0.18 GPa, which is a bulk modulus of 18.9 GPa. Each 1% of volume changes a by 0.33% and c by 0.34%.", "The r²SCAN+rVV10 gap changes by −7 meV when squeezed and by +6 meV when stretched, so dE/d ln V is 0.64 eV and dE/dP is −34.0 meV per GPa.", "The least direct gap is given no slope, since the cell folds the bands of a smaller one.", "The integral of the spin density's size, which is 0.06 μB per atom, changes by −0.33% when squeezed and by +0.32% when stretched, so d ln m/d ln V is 0.33.", "A slope of under 1 eV in the volume is within the method's error, so even its sign is unsure.", "The remaining notes are on the crystal's structure and ground state.", "The ground state leaves out spin–orbit coupling, which is strong on Rh, and can change or remove the moments, and with them the order and any gap."]}, "run_times": {"this_property": ["r²SCAN+rVV10 relaxation in a fixed cell, 5 runs (36 atoms, 75 k-points, spin-polarised): from 33 s (1 step) to 2.0 min (4 steps) on 16 vCPUs, summing to 5.4 min.", "r²SCAN+rVV10 single point with band energies, 3 runs (36 atoms, 75 k-points, bands at 27 k-points, spin-polarised): 46 s to 1.7 min each on 16 vCPUs, summing to 3.9 min.", "Together these used 2.5 vCPU-hours."]}}